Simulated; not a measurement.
{"formula": "Sc3Rh5Pd2P2", "space_group": "I4/mmm", "property": "plasma frequency and Fermi velocity", "method": {"name": "r²SCAN", "program": "The DFT code and BoltzTraP2 26.3.1", "known_error": "In our tests on 28 metals, its plasma frequencies missed the measured ones by 13% in the median and were mostly too high, most of all in the magnets Fe and FeSn, at 1.7 and 2.6 times the measured."}, "notes": ["BoltzTraP2 interpolated the bands from 684 irreducible k-points. The sums over the Fermi surface are at 300 K, without spin–orbit coupling. The plasma frequency is Drude's, unscreened. All electrons are taken to have one mean free path λ, which isn't calculated. Correlations that make electrons heavier are left out."], "structure": {"cell": {"a": 3.855, "c": 25.209}, "sites": [["Sc", "2a", 0, 0, 0], ["Sc", "4e", 0, 0, 0.1662], ["Rh", "2b", 0, 0, 0.5], ["Rh", "8g", 0, 0.5, 0.082], ["Pd", "4e", 0, 0, 0.2759], ["P", "4e", 0, 0, 0.3681]], "relaxed_in": "r²SCAN", "starting_structure": "a calculated one from the Alexandria database"}, "values": {"plasma_frequency_eV": 3.55, "rms_fermi_velocity_1e5_m_per_s": 3.72, "resistivity_times_mean_free_path_1e-16_ohm_m2": 16.2, "lowest_plasma_frequency_eV": 3.01, "highest_plasma_frequency_eV": 3.79, "resistivity_times_mean_free_path_along_best_axis_1e-16_ohm_m2": 13.7, "resistivity_times_mean_free_path_along_worst_axis_1e-16_ohm_m2": 25.5}, "ground_state": {"method": "r²SCAN", "program": "dft", "energy_above_hull_meV_per_atom": 41, "magnetic_order": "none"}, "notes_on_the_results": {"notes": ["The plasma frequency is 3.79 eV in the ab plane and 3.01 along c, with a root mean square of 3.55. On their own k-mesh, these sums have 0.55 states per eV and atom at the Fermi level.", "The resistivity times λ is 13.7 × 10⁻¹⁶ Ω m² in the ab plane and 25.5 along c, with a harmonic mean of 16.2."]}, "run_times": {"this_property": ["r²SCAN single point with band energies (12 atoms, 256 k-points, bands at 51 k-points): 30 s on 4 vCPUs (Intel Xeon).", "r²SCAN single point with band energies, 6 runs (12 atoms, 256 k-points): from 9 s (bands at 273 k-points) to 38 s (bands at 684 k-points) on 16 vCPUs, summing to 2.0 min.", "BoltzTraP2, band interpolation and Boltzmann transport, 4 runs (12 atoms, 9 bands): from 5 s (119 irreducible k-points) to 9 s (684 irreducible k-points) on 4 vCPUs (AMD EPYC), summing to 26 s.", "Together these used 37 vCPU-minutes."]}}